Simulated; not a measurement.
{"formula": "C8H13F2N3O3S", "space_group": "P2_1", "property": "effective masses", "method": {"name": "r²SCAN+rVV10 without spin–orbit coupling or phonons, as the bare bands' conductivity masses, averaged over each edge's carriers at 300 K", "program": "The DFT code and BoltzTraP2 26.3.1"}, "notes": ["A carrier's mass is the harmonic mean over directions.", "The distance to the next band is the least at one k-point, among the states within 0.1 eV of the edge.", "Values are capped at 50 mₑ. A heavier mass is only rough, and the interpolation's noise can make it far too light.", "Coordinates of k are in the reciprocal axes of the conventional cell.", "The remaining notes are on the crystal's structure and ground state.", "In a crystal of molecules, the gap in r²SCAN+rVV10 was typically 35 to 45% narrower than by G₀W₀ in our tests."], "values": {"electron_mass_mₑ": 6.2, "electron_masses_by_direction_mₑ": {"at 2° from a": 2.3, "at 2° from the normal to the ab plane": 48, "along b": "over 50"}, "electron_density_of_states_mass_mₑ": 8.3, "effective_density_of_conduction_states_at_300_K_per_cm3": 6e+20, "conduction_bottom_at": "zone-boundary point k = (0.5, 0, −0.5)", "distance_to_the_next_conduction_band_eV": 0.0, "hole_mass_mₑ": 5.9, "hole_masses_by_direction_mₑ": {"along a": 2.2, "along b": 22, "normal to the ab plane": 45}, "hole_density_of_states_mass_mₑ": 7.2, "effective_density_of_valence_states_at_300_K_per_cm3": 4.9e+20, "valence_top_at": "zone-boundary point k = (0.5, 0, −0.5)", "distance_to_the_next_valence_band_eV": 0.0}, "structure": {"cell": {"a": 5.265, "b": 11.868, "c": 8.57, "beta": 105.31}, "sites": [["C", "2a", 0.0128, 0, 0.1569], ["C", "2a", 0.0236, 0.2348, 0.1755], ["C", "2a", 0.0705, 0.7792, 0.4895], ["C", "2a", 0.1249, 0.5566, 0.7547], ["C", "2a", 0.1638, 0.0632, 0.074], ["C", "2a", 0.2621, 0.7345, 0.6423], ["C", "2a", 0.3737, 0.6353, 0.4291], ["C", "2a", 0.4507, 0.5152, 0.4066], ["H", "2a", 0.0069, 0.9091, 0.1492], ["H", "2a", 0.1165, 0.3056, 0.4918], ["H", "2a", 0.1612, 0.849, 0.4411], ["H", "2a", 0.2503, 0.5134, 0.6927], ["H", "2a", 0.2776, 0.2256, 0.0289], ["H", "2a", 0.2707, 0.4395, 0.2051], ["H", "2a", 0.3218, 0.9322, 0.9797], ["H", "2a", 0.3387, 0.4561, 0.4603], ["H", "2a", 0.3653, 0.8026, 0.7192], ["H", "2a", 0.3401, 0.0062, 0.5312], ["H", "2a", 0.4086, 0.0625, 0.923], ["H", "2a", 0.4774, 0.6934, 0.3686], ["H", "2a", 0.4772, 0.3218, 0.8294], ["O", "2a", 0.0333, 0.3379, 0.1885], ["O", "2a", 0.4122, 0.4947, 0.2393], ["O", "2a", 0.4432, 0.663, 0.5993], ["N", "2a", 0.1194, 0.6707, 0.7437], ["N", "2a", 0.1545, 0.1773, 0.0827], ["N", "2a", 0.3118, 0.0174, 0.9897], ["S", "2a", 0.0231, 0.6614, 0.3518], ["F", "2a", 0.4685, 0.3575, 0.7179], ["F", "2a", 0.4986, 0.2827, 0.9711]], "relaxed_in": "r²SCAN+rVV10", "starting_structure": "a measured one from the Crystallography Open Database"}, "ground_state": {"method": "r²SCAN+rVV10", "program": "dft", "energy_above_hull_meV_per_atom": 203, "magnetic_order": "none"}, "notes_on_the_results": {"notes": ["Electrons, whose edge lies at the zone-boundary point k = (0.5, 0, −0.5): 2.26 mₑ at 2° from a, 48.0 at 2° from the normal to the ab plane and 52 along b, with a harmonic mean of 6.21. Their density-of-states mass, with all bands and valleys, is 8.30 mₑ. At the edge's own wavevector, the next band lies 0.03 eV higher. Among the states within 0.1 eV of the edge, that vertical distance falls to zero."], "on_the_method": {"known_error": "We have no test on crystals of molecules or on bands as narrow as its electrons' and holes', whose masses depend strongly on the functional, and whose real carriers often hop as small polarons."}}, "run_times": {"this_property": ["r²SCAN+rVV10 single point with band energies, 4 runs (60 atoms, 24 k-points): from 31 s (bands at 38 k-points) to 2.5 min (bands at 320 k-points) on 16 vCPUs (Intel Xeon), summing to 6.5 min.", "BoltzTraP2, band interpolation and Boltzmann transport (60 atoms, 4 bands, 130 irreducible k-points): 2 s on 4 vCPUs (AMD EPYC).", "Together these used 1.7 vCPU-hours."]}}